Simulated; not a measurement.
{"series": "Ions by the loss of EtCp from Ru(EtCp)Et(CO)ₙ, in the gas", "what_changes": "the number of CO ligands, n", "about": "These values are gathered from the members' own records, and the series may have further members that aren't given here. A pair of members is compared in the methods that have both. The methods disagree on it if two put it in opposite orders, each by more than any stated margin, and it's otherwise too close to tell if one is within that margin. Signs are counted likewise. A percentage is null where the mean size is within the margin. Agreement between methods doesn't show that they're right.", "quantities": [{"quantity": "the threshold at 0 K of dissociative attachment, with the electron on what is lost, in eV", "methods_and_checks": ["A threshold is the least energy that an electron has to bring for the parts at rest, with no barrier or resonance calculated, and a negative one means that the step gives out energy. Single points in PySCF, in a triple-zeta basis with diffuse functions (quadruple zeta for CCSD(T)), on ωB97X-D3(BJ) structures, with a shared spin–orbit shift and, unless the value is vertical, zero-point energy. A member may never have been made. Each ion has the lowest form that any start reached. Other isomers weren't searched for, and may lie lower. Thresholds of attachment aren't checked against measurements."], "members": [{"member": "e⁻ + Ru(EtCp)Et → RuEt + EtCp⁻", "note": "Ru(EtCp)Et has 1 further Ru–C contact at a bonding distance (2.30 Å) and 1 further Ru–H contact at a bonding distance (1.82 Å). One start of RuEt rearranged or fell apart, and ended 0.5 eV lower in the search's def2-SVP. The values are for the intact form.", "ωB97M-V": 2.59, "PBE0-D3(BJ)": 2.47, "r²SCAN-D4": 2.54, "B2GP-PLYP-D3(BJ)": 2.87}, {"member": "e⁻ + Ru(EtCp)Et(CO) → RuEt(CO) + EtCp⁻", "note": "Ru(EtCp)Et(CO) has 1 further Ru–C contact at a bonding distance (2.25 Å) and 1 further Ru–H contact at a bonding distance (1.74 Å). RuEt(CO) has 1 further Ru–H contact at a bonding distance (1.97 Å).", "ωB97M-V": 2.45, "PBE0-D3(BJ)": 2.39, "r²SCAN-D4": 2.39, "B2GP-PLYP-D3(BJ)": 2.73}, {"member": "e⁻ + Ru(EtCp)Et(CO)2 → RuEt(CO)2 + EtCp⁻", "note": "RuEt(CO)2 has 1 further Ru–H contact at a bonding distance (1.87 Å).", "ωB97M-V": 2.08, "PBE0-D3(BJ)": 2.01, "r²SCAN-D4": 2.02, "B2GP-PLYP-D3(BJ)": 2.44}], "agreement": {"margin": 0.05, "all methods": {"on_each_member's_sign": {"agree": 3, "disagree": 0}, "on_each_pair's_order": {"agree": 3, "disagree": 0}}, "PBE0-D3(BJ) against ωB97M-V": {"on_each_member's_sign": {"agree": 3, "disagree": 0}, "on_each_pair's_order": {"agree": 3, "disagree": 0}, "mean_difference": -0.0833, "mean_absolute_difference_as_percent_of_the_mean_size": 3.5, "mean_absolute_difference_in_changes_between_members_as_percent_of_their_mean_size": 11.8}, "r²SCAN-D4 against ωB97M-V": {"on_each_member's_sign": {"agree": 3, "disagree": 0}, "on_each_pair's_order": {"agree": 3, "disagree": 0}, "mean_difference": -0.0567, "mean_absolute_difference_as_percent_of_the_mean_size": 2.4, "mean_absolute_difference_in_changes_between_members_as_percent_of_their_mean_size": 2.0}, "B2GP-PLYP-D3(BJ) against ωB97M-V": {"on_each_member's_sign": {"agree": 3, "disagree": 0}, "on_each_pair's_order": {"agree": 3, "disagree": 0}, "mean_difference": 0.307, "mean_absolute_difference_as_percent_of_the_mean_size": 12.9, "mean_absolute_difference_in_changes_between_members_as_percent_of_their_mean_size": 15.7}}}, {"quantity": "the threshold at 0 K of dissociative ionisation, in eV", "methods_and_checks": ["A threshold is the least energy that an electron has to bring for the parts at rest, with no barrier or resonance calculated, and a negative one means that the step gives out energy. Single points in PySCF, in a triple-zeta basis with diffuse functions (quadruple zeta for CCSD(T)), on ωB97X-D3(BJ) structures, with a shared spin–orbit shift and, unless the value is vertical, zero-point energy. A member may never have been made. Each ion has the lowest form that any start reached. Other isomers weren't searched for, and may lie lower. The check that follows covers only the members that are marked as within it. On 16 measured thresholds of dissociative ionisation (of halomethanes, three hydrides and three carbonyls), ωB97M-V is off by a mean of 0.25 eV (2.1%), which passes the limit of 3% that was set beforehand, as do its trends."], "members": [{"member": "e⁻ + Ru(EtCp)Et → RuEt⁺ (rearranged) + EtCp + 2 e⁻", "note": "Ru(EtCp)Et has 1 further Ru–C contact at a bonding distance (2.30 Å) and 1 further Ru–H contact at a bonding distance (1.82 Å). RuEt⁺ has 1 new Ru–C contact at a bonding distance (2.28 Å) and 1 new Ru–H contact at a bonding distance (1.75 Å). So this value isn't comparable with an intact ion's.", "ωB97M-V": 10.79, "PBE0-D3(BJ)": 10.78, "r²SCAN-D4": 10.86, "B2GP-PLYP-D3(BJ)": 11.32}, {"member": "e⁻ + Ru(EtCp)Et(CO) → RuEt(CO)⁺ (rearranged) + EtCp + 2 e⁻", "note": "Ru(EtCp)Et(CO) has 1 further Ru–C contact at a bonding distance (2.25 Å) and 1 further Ru–H contact at a bonding distance (1.74 Å). RuEt(CO)⁺ has 1 stretched or broken C–H bond (2.14 Å). So this value isn't comparable with an intact ion's. The triplet of RuEt(CO)⁺ lies too close to its singlet to be sure of its spin.", "ωB97M-V": 11.05, "PBE0-D3(BJ)": 11.04, "r²SCAN-D4": 10.9, "B2GP-PLYP-D3(BJ)": 11.44}, {"member": "e⁻ + Ru(EtCp)Et(CO)2 → RuEt(CO)2⁺ + EtCp + 2 e⁻", "ωB97M-V": 10.73, "PBE0-D3(BJ)": 10.68, "r²SCAN-D4": 10.66, "B2GP-PLYP-D3(BJ)": 11.18}], "agreement": {"margin": 0.05, "all methods": {"on_each_member's_sign": {"agree": 3, "disagree": 0}, "on_each_pair's_order": {"agree": 2, "disagree": 0, "too_close_to_tell": 1}}, "PBE0-D3(BJ) against ωB97M-V": {"on_each_member's_sign": {"agree": 3, "disagree": 0}, "on_each_pair's_order": {"agree": 3, "disagree": 0}, "mean_difference": -0.0233, "mean_absolute_difference_as_percent_of_the_mean_size": 0.2, "mean_absolute_difference_in_changes_between_members_as_percent_of_their_mean_size": 12.5}, "r²SCAN-D4 against ωB97M-V": {"on_each_member's_sign": {"agree": 3, "disagree": 0}, "on_each_pair's_order": {"agree": 2, "disagree": 0, "too_close_to_tell": 1}, "mean_difference": -0.05, "mean_absolute_difference_as_percent_of_the_mean_size": 0.9, "mean_absolute_difference_in_changes_between_members_as_percent_of_their_mean_size": 68.8}, "B2GP-PLYP-D3(BJ) against ωB97M-V": {"on_each_member's_sign": {"agree": 3, "disagree": 0}, "on_each_pair's_order": {"agree": 3, "disagree": 0}, "mean_difference": 0.457, "mean_absolute_difference_as_percent_of_the_mean_size": 4.2, "mean_absolute_difference_in_changes_between_members_as_percent_of_their_mean_size": 43.8}}}, {"quantity": "the threshold at 0 K of dissociative attachment, with the electron on what remains, in eV", "methods_and_checks": ["A threshold is the least energy that an electron has to bring for the parts at rest, with no barrier or resonance calculated, and a negative one means that the step gives out energy. Single points in PySCF, in a triple-zeta basis with diffuse functions (quadruple zeta for CCSD(T)), on ωB97X-D3(BJ) structures, with a shared spin–orbit shift and, unless the value is vertical, zero-point energy. A member may never have been made. Each ion has the lowest form that any start reached. Other isomers weren't searched for, and may lie lower. Thresholds of attachment aren't checked against measurements."], "members": [{"member": "e⁻ + Ru(EtCp)Et → RuEt⁻ + EtCp", "note": "Ru(EtCp)Et has 1 further Ru–C contact at a bonding distance (2.30 Å) and 1 further Ru–H contact at a bonding distance (1.82 Å). In ωB97M-V, RuEt⁻ is a mixture of spins (⟨S²⟩ is 2.23, against 2.00 for a pure triplet), and no energy is corrected for that.", "ωB97M-V": 3.57, "PBE0-D3(BJ)": 3.48, "r²SCAN-D4": 3.38, "B2GP-PLYP-D3(BJ)": 4.04}, {"member": "e⁻ + Ru(EtCp)Et(CO) → RuEt(CO)⁻ + EtCp", "note": "Ru(EtCp)Et(CO) has 1 further Ru–C contact at a bonding distance (2.25 Å) and 1 further Ru–H contact at a bonding distance (1.74 Å). The triplet of RuEt(CO)⁻ lies too close to its singlet to be sure of its spin.", "ωB97M-V": 3.42, "PBE0-D3(BJ)": 3.24, "r²SCAN-D4": 3.02, "B2GP-PLYP-D3(BJ)": 3.17}, {"member": "e⁻ + Ru(EtCp)Et(CO)2 → RuEt(CO)2⁻ + EtCp", "ωB97M-V": 2.25, "PBE0-D3(BJ)": 2.02, "r²SCAN-D4": 1.84, "B2GP-PLYP-D3(BJ)": 2.02}], "agreement": {"margin": 0.05, "all methods": {"on_each_member's_sign": {"agree": 3, "disagree": 0}, "on_each_pair's_order": {"agree": 3, "disagree": 0}}, "PBE0-D3(BJ) against ωB97M-V": {"on_each_member's_sign": {"agree": 3, "disagree": 0}, "on_each_pair's_order": {"agree": 3, "disagree": 0}, "mean_difference": -0.167, "mean_absolute_difference_as_percent_of_the_mean_size": 5.4, "mean_absolute_difference_in_changes_between_members_as_percent_of_their_mean_size": 10.6}, "r²SCAN-D4 against ωB97M-V": {"on_each_member's_sign": {"agree": 3, "disagree": 0}, "on_each_pair's_order": {"agree": 3, "disagree": 0}, "mean_difference": -0.333, "mean_absolute_difference_as_percent_of_the_mean_size": 10.8, "mean_absolute_difference_in_changes_between_members_as_percent_of_their_mean_size": 16.7}, "B2GP-PLYP-D3(BJ) against ωB97M-V": {"on_each_member's_sign": {"agree": 3, "disagree": 0}, "on_each_pair's_order": {"agree": 3, "disagree": 0}, "mean_difference": -0.00333, "mean_absolute_difference_as_percent_of_the_mean_size": 10.3, "mean_absolute_difference_in_changes_between_members_as_percent_of_their_mean_size": 54.5}}}]}